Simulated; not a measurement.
{"formula": "ZrRhIrCu", "space_group": "Pmmm", "property": "orbital make-up of the electronic states", "method": {"name": "r²SCAN, with Löwdin's projections of the states", "program": "our DFT code", "known_error": "In our tests on 61 crystals, our DFT code and VASP agreed within 0.05 eV on a centre and 1 point on a share nine times in ten, but another choice of orbitals often changes a share by 10 to 60% of itself, and typically moves a centre by 0.1 eV, or by 0.3 for an early metal's d and 0.7 for a metal's p."}, "notes": ["Our DFT code projects the states on free atoms' orbitals, made orthogonal by Löwdin's method, and our own script averages over energy, so counts and shares are approximate.", "A shell's centre is the mean energy of the middle 80% of its filled states, over all its element's atoms, and its marks are the means around their 10% and 90% points. Its count includes its share of the bonds, so a formally empty shell has one too.", "Energies are from the Fermi level, and states are counted down to −12 eV, or −17 for Zr 4d. A shell may have gaps between its marks, so its centre is a mean and needn't be a level. Weight in a distant band can pull a mark far out, and the centre too.", "Densities of states are of both spins, and are converged to about 5%, except beside narrow peaks and in dips. Those at the Fermi level are averaged over about 0.1 eV, so beside a steep edge they take in its tail.", "The rest of the states lies in shells that aren't named, such as most elements' outer s, or in no orbital, as between the atoms. Most metals' empty p shells aren't projected on, so their neighbours' counts and shares take in part of that weight.", "These states are calculated without spin–orbit coupling, which would split Ir 5d."], "values": {"filled_shells": {"Zr 4d": {"electrons_per_atom": 3.0, "centre_eV": -3.09, "lower_mark_eV": -5.1, "upper_mark_eV": -0.8}, "Rh 4d": {"electrons_per_atom": 8.4, "centre_eV": -2.44, "lower_mark_eV": -4.5, "upper_mark_eV": -0.5}, "Ir 5d": {"electrons_per_atom": 8.1, "centre_eV": -2.61, "lower_mark_eV": -4.6, "upper_mark_eV": -0.5}, "Cu 3d": {"electrons_per_atom": 9.7, "centre_eV": -2.81, "lower_mark_eV": -4.2, "upper_mark_eV": -1.5}}, "states_at_the_fermi_level_per_eV_per_atom": 0.83, "mean_states_per_eV_per_atom_in_ranges_from_the_fermi_level": {"−1.5 to 0 eV": 1.08, "−0.3 to 0 eV": 1.19, "0 to 0.3 eV": 0.42, "0 to 1.5 eV": 0.23}, "shares_at_the_fermi_level_percent": {"Ir 5d": 36, "Rh 4d": 32, "Cu 3d": 12, "Zr 4d": 8, "the rest": 11}, "states_at_the_fermi_level_per_eV_per_atom_of_its_element": {"Zr 4d": 0.28, "Rh 4d": 1.08, "Ir 5d": 1.2, "Cu 3d": 0.41}}, "structure": {"cell": {"a": 3.708, "b": 3.992, "c": 4.026}, "sites": [["Zr", "1a", 0, 0, 0], ["Rh", "1f", 0.5, 0.5, 0], ["Ir", "1d", 0.5, 0, 0.5], ["Cu", "1g", 0, 0.5, 0.5]], "relaxed_in": "r²SCAN", "starting_structure": "a calculated one from the Alexandria database"}, "ground_state": {"method": "r²SCAN", "program": "our DFT code", "energy_above_hull_meV_per_atom": 27, "magnetic_order": "none"}, "notes_on_the_results": {"notes": ["Within 1.5 eV of the Fermi level the density of states, per eV and atom and averaged over about 0.1 eV, is highest (1.55) at the lower end of that range. Within 1.5 eV of the Fermi level it is lowest (0.11) at +0.80 eV."]}, "run_times": {"this_property": ["Our DFT code, r²SCAN single point with density of states (4 atoms, 810 k-points, 4,896-point k-mesh for the density of states): 33 s on 4 vCPUs (AMD EPYC)."]}}